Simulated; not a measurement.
{"formula": "Ba4YCo3O12", "space_group": "Cm", "property": "relaxed structure and formation energy", "method": {"name": "r²SCAN+U (U = 2.3 eV on Co)", "program": "dft", "known_error": "On oxides and halides with a U in our tests, it missed measured formation enthalpies by 0.03 eV per atom and volumes by 1% on average. Its competing phases and elements may have used one too. Put on one zero, their energies agreed within 0.13 meV per atom in nine of ten, but about one magnetic run in fifty ended in another state."}, "notes": ["A learned potential took the relaxation's first steps, and DFT finished it. No distortion of lower symmetry was looked for, except any that an order of spins or orbitals brings, so the crystal may be unstable against one.", "The hull is built from a list of measured and predicted phases of these elements, in the same method. Most of those were relaxed by a learned potential and then loosely by DFT, which in a few left the potential's cell as it was.", "The energies of the metals with a U, and of O₂, F₂ and Cl₂, each have a shift that is fitted to measured formation enthalpies.", "A label such as Ba1 counts that element's sites, in the structure's order.", "The formation energy is relative to bcc Ba, hcp Y (ferromagnetic in r²SCAN, unlike the real metal; the moments lower that metal by about 40 meV per Y atom), Co's fitted energy and O₂'s fitted energy.", "In our tests on oxides, the gap in r²SCAN with a U missed measured ones by 0.5 eV on average, and was about as often too wide as too narrow.", "r²SCAN+U can choose the wrong magnetic order, or give one to a crystal that really has none.", "With a U, an order of the d orbitals can distort a crystal far more than it really does."], "caution": "Some of these results are doubtful; see the notes after them.", "structure": {"cell": {"a": 9.969, "b": 5.758, "c": 10.035, "beta": 109.79}, "sites": [["Ba", "2a", 0, 0, 0], ["Ba", "2a", 0.1554, 0, 0.4587], ["Ba", "2a", 0.4137, 0, 0.2347], ["Ba", "2a", 0.5704, 0, 0.7125], ["Y", "2a", 0.2857, 0, 0.8535], ["Co", "2a", 0.6985, 0, 0.0882], ["Co", "2a", 0.7864, 0, 0.349], ["Co", "2a", 0.8696, 0, 0.6114], ["O", "2a", 0.054, 0, 0.7123], ["O", "2a", 0.5067, 0, 0.9852], ["O", "2a", 0.6845, 0, 0.4791], ["O", "2a", 0.8906, 0, 0.2228], ["O", "4b", 0.1727, 0.2833, 0.2257], ["O", "4b", 0.2375, 0.2678, 0.9823], ["O", "4b", 0.3258, 0.2677, 0.7125], ["O", "4b", 0.3982, 0.2831, 0.4755]], "relaxed_in": "r²SCAN+U (U = 2.3 eV on Co)", "before_relaxation": {"source": "a guess, made by putting other elements into another crystal's structure, and relaxing or resizing it with learned potentials", "space_group": "C2/m", "cell": {"a": 9.958, "b": 5.753, "c": 9.996, "beta": 109.87}, "sites": [["Ba", "4i", 0.1306, 0, 0.3883], ["Ba", "4i", 0.2847, 0, 0.8559], ["Y", "2a", 0, 0, 0], ["Co", "2d", 0, 0.5, 0.5], ["Co", "4i", 0.415, 0, 0.2379], ["O", "4i", 0.2251, 0, 0.137], ["O", "4i", 0.3957, 0, 0.6271], ["O", "8j", 0.0442, 0.2691, 0.8655], ["O", "8j", 0.1117, 0.2836, 0.6258]]}}, "values": {"formation_energy_eV_per_atom": -2.258, "energy_above_hull_meV_per_atom": 19, "band_gap_eV": 0.4, "gap_is_direct": false, "least_direct_gap_eV": 0.5, "density_g_per_cm3": 6.17, "volume_Å3_per_atom": 13.55, "magnetic_order": "ferromagnetic", "kind_of_order_is_decided_in_this_method": true, "net_moment_μB_per_formula_unit": 4.0, "dimensions_of_bonding": 3, "is_polar": true, "nearest_neighbours_Å": {"Co–O": 1.77, "Y–O": 2.15, "Ba–O": 2.8}, "neighbours": {"Ba1, Ba2, Ba3 and Ba4": "12 O at 2.80 to 3.12 Å", "Y": "6 O at 2.15 to 2.26 Å [YO₆ octahedron]", "Co1 and Co2": "6 O at 1.83 to 1.94 Å [CoO₆ octahedron, angles 80 to 97°]", "Co3": "6 O at 1.77 to 1.94 Å [CoO₆ octahedron, angles 80 to 95°]", "O1, O2, O6 and O7": "1 Co at 1.77 to 1.84 Å, 1 Y at 2.15 to 2.26 Å and 4 Ba at 2.88 to 3.12 Å", "O3, O4, O5 and O8": "2 Co at 1.85 to 1.94 Å (80 to 82° apart) and 4 Ba at 2.80 to 2.97 Å"}, "shortest_distances_of_other_pairs_Å": {"Co–Co": 2.46, "Ba–Co": 3.41, "Ba–Y": 3.58, "Ba–Ba": 3.93, "Y–Co": 3.99}, "lowest_mixture_of_other_formulas": [{"formula": "BaCoO3", "space_group": "P6_3/mmc", "share_of_atoms": 0.625, "formation_energy_eV_per_atom": -1.956, "structure_is_from": "the Materials Project"}, {"formula": "Ba2CoO4", "space_group": "P2_1/c", "share_of_atoms": 0.175, "formation_energy_eV_per_atom": -2.26, "structure_is_from": "the Materials Project"}, {"formula": "Y2O3", "space_group": "Ia-3", "share_of_atoms": 0.125, "formation_energy_eV_per_atom": -3.96, "structure_is_from": "the Materials Project"}, {"formula": "BaO2", "space_group": "I4/mmm", "share_of_atoms": 0.075, "formation_energy_eV_per_atom": -2.186, "structure_is_from": "the Materials Project"}], "energy_above_that_mixture_meV_per_atom": 19}, "notes_on_the_results": {"notes": ["The crystal's relaxation began in space group C2/m with 20 atoms in the primitive cell, and didn't keep that symmetry.", "Through their 12 O, Ba1 and Ba4 each share faces with 7 Ba, 3 Y and 4 Co, and corners with 9 Ba and 3 Co. Through their 12 O, Ba2 and Ba3 each share faces with 7 Ba, 1 Y and 6 Co, and corners with 9 Ba and 3 Co. Through its 6 O, Y shares faces with 8 Ba, and corners with 6 Co. Through their 6 O, Co1 and Co3 each share faces with 7 Ba and 1 Co, and corners with 3 Ba and 3 Y. Through its 6 O, Co2 shares faces with 6 Ba and 2 Co, and corners with 6 Ba.", "No other structure of this formula was found to lie lower.", "Occupations of the d shells' natural orbitals, out of 1 for each spin, with U = 2.3 eV on Co: Co2, majority 1.00, 0.99 × 2, 0.54, 0.53 and minority 0.98, 0.97, 0.48, 0.40, 0.24; Co1, majority 1.00, 0.99 × 2, 0.54 × 2 and minority 0.99, 0.98, 0.43, 0.40, 0.21; Co3, majority 1.00 × 3, 0.65, 0.64 and minority 0.99, 0.53, 0.52, 0.35, 0.31.", "The electrons with a U may settle in several states, and this is the lowest that a search found in this cell. The orbitals with a U have less symmetry than the starting structure, and the atoms were free to follow.", "The band gap is indirect, from a point near k = (0.42, 0, −0.17) to the zone-boundary point k = (0.5, 0.5, 0). Both edges of the gap belong to the minority spin. The least direct gap within one spin lies at the zone-boundary point k = (0.5, 0.5, 0). Here k is in the reciprocal axes of the conventional cell."]}, "run_times": {"relaxation_and_ground_state": ["The learned potential PET-OMat, first guess at the structure, which DFT may not use (20 atoms): 13 s on 4 vCPUs (AMD EPYC).", "r²SCAN+U single point, 11 runs (20 atoms, 32 k-points, spin-polarised): 29 s to 2.9 min each on 4 vCPUs (AMD EPYC), summing to 19 min.", "r²SCAN+U single point, 75 runs: from 10 s (20 atoms, 108 k-points, light settings) to 4.6 min (80 atoms, 30 k-points, spin-polarised, light settings) on 16 vCPUs (AMD EPYC), summing to 75 min.", "r²SCAN+U search for the lowest filling of the orbitals, 3 runs (20 atoms, spin-polarised, light settings): from 3.5 min (12 k-points) to 8.7 min (15 k-points) on 4 vCPUs (AMD EPYC), summing to 16 min.", "r²SCAN+U search for the lowest filling of the orbitals (40 atoms, 8 k-points, spin-polarised, light settings): 59 s on 16 vCPUs (AMD EPYC).", "r²SCAN+U relaxation, 27 runs (spin-polarised): from 45 s (20 atoms, 160 k-points, 7 steps) to 21 min (40 atoms, 80 k-points, 13 steps) on 16 vCPUs (AMD EPYC), summing to 2.3 h.", "r²SCAN+U single point, 3 runs (spin-polarised, light settings): from 53 s to 2.2 min (both of those: 40 atoms, 54 k-points) on 16 vCPUs (AMD EPYC), summing to 4.6 min.", "r²SCAN+U single point (40 atoms, 54 k-points, spin-polarised, light settings): 4.1 min on 32 vCPUs (AMD EPYC).", "r²SCAN+U single point, with its SCF unconverged (40 atoms, 54 k-points, spin-polarised, light settings): 13 min on 16 vCPUs (AMD EPYC).", "r²SCAN+U single point with band energies, 3 runs (20 atoms, 168 k-points, spin-polarised): from 62 s (bands at 15 k-points) to 2.1 min (bands at 245 k-points) on 16 vCPUs (AMD EPYC), summing to 4.5 min.", "Together these used 68 vCPU-hours."]}}